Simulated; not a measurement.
{"formula": "PtS", "space_group": "P4_2/mmc", "property": "point defect", "of": {"defect": "As on S's site"}, "method": {"name": "r²SCAN supercell at one k-point, searched from several starting structures in PBEsol, corrected for its size, and set against HSE06's band edges", "program": "VASP 6.6.1, with our DFT code for the band edges and the permittivity, and pydefect 0.10.1 for the correction", "known_error": "Twenty-four acceptors' levels were 0.26 eV from measured ones on average, and mostly too deep; formation energies were 0.5 eV off for Schottky and Frenkel pairs, nearly all in halides, and a like calculation of neutral oxygen vacancies was 0.8 eV off."}, "notes": ["Charges from +1 to −1 were calculated, in a supercell of 48 atoms whose images lie 9.9 Å apart. There, at one k-point, VASP relaxed seven defect structures with PBEsol, and then, with r²SCAN, the best at each charge that the defect held. A relaxation stops, often at its first step in the second functional, once it is predicted to gain under 4 meV more in the first or 8 meV in the second, and that gain is counted. One that runs out of steps may have up to 50 meV left. The size correction (after Kumagai and Oba) uses a static permittivity of 12.3 to 16.5 by axis.", "This method can miss carriers that trap themselves on low-spin Co in its oxides, so it may miss one on Pt here, and a shallow level may in truth be deep.", "Only the nearest neighbours are listed, so longer bonds may be left out."], "caution": "Some of these results are doubtful; see the notes after them.", "structure": {"cell": {"a": 3.495, "c": 6.112}, "sites": [["Pt", "2c", 0, 0.5, 0], ["S", "2e", 0, 0, 0.25]], "relaxed_in": "r²SCAN", "starting_structure": "a measured one from the Crystallography Open Database"}, "values": {"host_band_gap_eV": 1.66, "stable_charges": [0, -1], "transition_levels": [{"charges": "0/-1", "above_valence_band_eV": 0.08, "below_conduction_band_eV": 1.58, "kind": "shallow acceptor"}], "formation_energy_with_fermi_level_at_valence_band_top_eV": {"0": 1.69, "-1": 1.76}, "formation_energy_with_fermi_level_in_mid_gap_eV": 0.93, "growth_for_these_energies": {"favours_the_defect": "most", "chemical_potentials_from_elements_at_0_K_eV": {"As": -0.88, "S": -1.06}, "in_equilibrium_with": ["solid Pt₅As₂ (structure by analogy)", "solid PtAs₂ from the Materials Project"]}}, "ground_state": {"method": "r²SCAN", "program": "our DFT code", "energy_above_hull_meV_per_atom": 0, "magnetic_order": "none"}, "notes_on_the_results": {"notes": ["Aligned by the mean electrostatic potential, HSE06's valence-band top lies 0.54 eV below r²SCAN's, and its conduction-band bottom 0.42 eV above r²SCAN's, whose gap is 0.70 eV with the supercell's settings. These values leave out spin–orbit coupling, which narrows the ground state's gap by 0.09 eV. Unless it is said below, a deep level stays put while those edges move, so its depth changes by that edge's shift.", "The level (0/−1) is shallow: no deeper state of its hole was found by a search that began in PBEsol, and a hydrogen-like model with a calculated band mass of 1 free-electron masses binds it by roughly 0.077 eV.", "At a charge of −1, it has 4 Pt at 2.38 Å, where S had 4 Pt at 2.32 Å.", "With the Fermi level at the valence-band top, the formation energy is 2.02 eV at a charge of +1. By these runs that charge is never stable, and in a larger cell the defect may not keep it.", "The remaining notes are on the crystal's structure and ground state.", "Learned potentials relaxed some other structures of this formula and put them higher, and DFT didn't calculate them, so one may still be lower.", "At its size, the gap in r²SCAN is typically 20 to 40% too narrow, by our tests, and can be under half the real one."]}, "run_times": {"this_property": ["Our DFT code, r²SCAN single point (4 atoms, 128 k-points): 1 s on 4 vCPUs (AMD EPYC).", "Our DFT code, HSE06 single point with band energies (4 atoms, 216 k-points, bands at 2 k-points): 30 s on 16 vCPUs (AMD EPYC).", "Our DFT code, r²SCAN single point with band energies (4 atoms, 405 k-points, bands at 4 k-points): 3 s on 4 vCPUs (AMD EPYC).", "Our DFT code, r²SCAN DFPT Γ-point phonons, permittivity and Born charges with their ground state (4 atoms, 486 k-points, 800-point k-mesh for the field's response in a reduced basis): 63 s on 16 vCPUs (AMD EPYC).", "pydefect, finite-size charge corrections, 6 runs: 2 s each on 4 vCPUs (Intel Xeon), summing to 12 s.", "Its runs, timed or not, include those on the perfect crystal, and any on an element, but not those behind its hull of competing phases."]}}